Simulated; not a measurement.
{"formula": "KCoInCl6", "space_group": "C2", "property": "effective masses", "method": {"name": "r²SCAN+U+rVV10 without spin–orbit coupling or phonons, as the bare bands' conductivity masses, averaged over each edge's carriers at 300 K", "program": "The DFT code and BoltzTraP2 26.3.1"}, "notes": ["A carrier's mass is the harmonic mean over directions.", "The distance to the next band is the least at one k-point, among the states within 0.1 eV of the edge.", "The masses are averaged over magnetic domains.", "Spin–orbit coupling on its heavy atoms can change the masses markedly.", "The moments are held in their order, which a real crystal may have lost at 300 K. Another order, even of nearly the same energy, can halve or double a heavy mass.", "Values are capped at 50 mₑ. A heavier mass is only rough, and the interpolation's noise can make it far too light.", "These masses can depend strongly on the U, and with the same U two codes differed by a quarter in one of our tests. Real carriers in such a crystal may hop as small polarons, which are left out.", "The remaining notes are on the crystal's structure and ground state.", "The crystal's structure is within 0.1 Å of space group P312.", "In our tests on five chlorides and bromides, the gap in r²SCAN with a U was up to 1.5 eV too narrow.", "r²SCAN+U+rVV10 can choose the wrong magnetic order, or give one to a crystal that really has none.", "With a U, an order of the d orbitals can distort a crystal far more than it really does."], "caution": "Some of these results are doubtful; see the notes after them.", "values": {"electron_mass_mₑ": 25, "electron_masses_by_direction_mₑ": {"along b": 11, "along a": 33, "along c": "over 50"}, "electron_density_of_states_mass_mₑ": 15, "effective_density_of_conduction_states_at_300_K_per_cm3": 1.4e+21, "distance_to_the_next_conduction_band_of_its_spin_eV": 0.54, "hole_mass_mₑ": 12, "hole_masses_by_direction_mₑ": {"along b": 5.7, "at 2° from a": 14, "at 2° from the normal to the ab plane": "over 50"}, "hole_density_of_states_mass_mₑ": 10, "effective_density_of_valence_states_at_300_K_per_cm3": 7.9e+20, "distance_to_the_next_valence_band_of_its_spin_eV": 0.02}, "structure": {"cell": {"a": 6.421, "b": 11.179, "c": 6.752, "beta": 90.18}, "sites": [["K", "2a", 0, 0, 0], ["Co", "2b", 0, 0.6667, 0.5], ["In", "2b", 0, 0.3337, 0.5], ["Cl", "4c", 0.1261, 0.5042, 0.7137], ["Cl", "4c", 0.177, 0.8138, 0.7103], ["Cl", "4c", 0.19, 0.1822, 0.711]], "relaxed_in": "r²SCAN+U+rVV10 (U = 2.3 eV on Co)", "starting_structure": "a calculated one from the Alexandria database"}, "ground_state": {"method": "r²SCAN+U+rVV10", "program": "dft", "energy_above_hull_meV_per_atom": 8, "magnetic_order": "antiferromagnetic", "kind_of_order_is_decided_in_this_method": false}, "notes_on_the_results": {"notes": ["Electrons: 11.2 mₑ along b, 33.3 along a and 1900 along c, with a harmonic mean of 25.0. Their density-of-states mass, with all bands and valleys, is 14.8 mₑ. At the edge's own wavevector, the next band of its spin lies 0.74 eV higher. Among the states within 0.1 eV of the edge, that vertical distance falls to about 0.54 eV.", "Holes: 5.70 mₑ along b, 14.5 at 2° from a and 87 at 2° from the normal to the ab plane, with a harmonic mean of 11.7. Their density-of-states mass, with all bands and valleys, is 9.97 mₑ. At the edge's own wavevector, the next band of its spin lies 0.09 eV lower. Among the states within 0.1 eV of the edge, that vertical distance falls to about 0.02 eV.", "The magnetic cell is twice as large as the crystal's primitive cell. That folds the bands, so the next band can be the same one, brought from another wavevector.", "The remaining notes are on the crystal's structure and ground state.", "The crystal's relaxation began in space group P312 with 9 atoms in the primitive cell, and didn't keep that symmetry.", "The magnetic order is undecided, since the lowest states are too close to rank with confidence.", "The gap depends on the order: in r²SCAN+U+rVV10 and on the same k-points, another state, with a net moment of 3.0 μB per formula unit, has a gap that is 0.07 eV narrower."], "on_the_method": {"known_error": "We have no test on magnets or on bands as narrow as its electrons' and holes', whose masses depend strongly on the functional and the U, and whose real carriers often hop as small polarons."}}, "run_times": {"this_property": ["r²SCAN+U+rVV10 single point with band energies, 5 runs (18 atoms, 90 k-points, spin-polarised): from 17 s (bands at 2 k-points) to 82 s (bands at 320 k-points) on 16 vCPUs (AMD EPYC), summing to 4.6 min.", "BoltzTraP2, band interpolation and Boltzmann transport (18 atoms, 12 bands, 331 irreducible k-points): 4 s on 4 vCPUs (AMD EPYC).", "Together these used 74 vCPU-minutes."]}}